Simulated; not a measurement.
{"formula": "Ca9B2C4Cl8", "space_group": "Cmcm", "property": "effective masses", "method": {"name": "r²SCAN without spin–orbit coupling or phonons, as the bare bands' conductivity masses, averaged over each edge's carriers at 300 K", "program": "The DFT code and BoltzTraP2 26.3.1", "known_error": "We have no test on bands as narrow as its holes', whose masses depend strongly on the functional, and whose real carriers often hop as small polarons, while in our tests the electrons' masses of 12 semiconductors were 8% off HSE06's."}, "notes": ["A carrier's mass is the harmonic mean over directions.", "The distance to the next band is the least at one k-point, among the states within 0.1 eV of the edge.", "Coordinates of k are in the reciprocal axes of the conventional cell.", "The remaining notes are on the crystal's structure and ground state.", "The gap in r²SCAN is typically 20 to 30% too narrow, by our tests."], "values": {"electron_mass_mₑ": 0.89, "electron_masses_by_direction_mₑ": {"along a": 0.73, "along c": 0.92, "along b": 1.1}, "electron_density_of_states_mass_mₑ": 0.84, "effective_density_of_conduction_states_at_300_K_per_cm3": 1.9e+19, "conduction_bottom_at": "zone-boundary point k = (0, 1, 0)", "distance_to_the_next_conduction_band_eV": 0.2, "hole_mass_mₑ": 7.5, "hole_masses_by_direction_mₑ": {"along a": 4.1, "along b": 11, "along c": 15}, "hole_density_of_states_mass_mₑ": 8.4, "effective_density_of_valence_states_at_300_K_per_cm3": 6.1e+20, "valence_top_at": "Γ", "distance_to_the_next_valence_band_eV": 0.0}, "structure": {"cell": {"a": 11.607, "b": 13.424, "c": 12.1}, "sites": [["Ca", "4c", 0, 0.1204, 0.25], ["Ca", "8f", 0, 0.3418, 0.0919], ["Ca", "8g", 0.1859, 0.6209, 0.25], ["Ca", "16h", 0.1806, 0.1512, 0.5503], ["B", "8g", 0.1664, 0.252, 0.25], ["C", "16h", 0.1699, 0.2334, 0.1321], ["Cl", "4a", 0, 0, 0], ["Cl", "4c", 0, 0.4883, 0.25], ["Cl", "8e", 0.3403, 0, 0], ["Cl", "8f", 0, 0.2759, 0.6204], ["Cl", "8g", 0.1615, 0.9627, 0.25]], "relaxed_in": "r²SCAN", "starting_structure": "a measured one from the Crystallography Open Database"}, "ground_state": {"method": "r²SCAN", "program": "dft", "energy_above_hull_meV_per_atom": 0, "magnetic_order": "none"}, "run_times": {"this_property": ["r²SCAN single point with band energies, 6 runs (46 atoms, 16 k-points): from 12 s (bands at 1 k-point) to 2.9 min (bands at 320 k-points) on 16 vCPUs (AMD EPYC), summing to 8.0 min.", "BoltzTraP2, band interpolation and Boltzmann transport (46 atoms, 9 bands, 187 irreducible k-points): 3 s on 4 vCPUs (AMD EPYC).", "Together these used 2.1 vCPU-hours."]}}